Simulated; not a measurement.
{"formula": "RuP4", "space_group": "P-1", "property": "relaxed structure and ground state", "method": {"name": "vdW-DF-cx", "program": "VASP 6.6.1", "in_general": "The crystal is relaxed with density functional theory in VASP, a plane-wave PAW code, using vdW-DF-cx, a nonlocal van der Waals functional, with spin. DFT starts from a learned potential's guess (PET-MAD or PET-OMat) where that lies near the starting structure, and from the starting structure too where the guess goes far. A few collinear magnetic orders are tried wherever a moment survives, and the relaxation keeps the starting symmetry unless such an order lowers it. All this is at 0 K, for perfectly ordered crystals, without zero-point energy, spin–orbit coupling or a Hubbard U. VASP gives the energies, forces and stresses, and our own optimiser moves the atoms and the cell, with the stress corrected for the finite cutoff."}, "structure": {"cell": {"a": 4.716, "b": 7.149, "c": 7.531, "alpha": 111.12, "beta": 90.38, "gamma": 100.47}, "sites": [["Ru", "1a", 0, 0, 0], ["Ru", "2i", 0.0588, 0.6265, 0.3283], ["P", "2i", 0.1751, 0.1622, 0.7854], ["P", "2i", 0.2033, 0.7036, 0.8753], ["P", "2i", 0.2717, 0.4266, 0.4516], ["P", "2i", 0.3391, 0.9135, 0.5619], ["P", "2i", 0.391, 0.167, 0.2304], ["P", "2i", 0.4009, 0.6316, 0.1004]], "relaxed_in": "vdW-DF-cx", "starting_structure": "a measured one from the Crystallography Open Database", "before_relaxation": {"space_group": "P-1", "cell": {"a": 4.713, "b": 7.145, "c": 7.519, "alpha": 111.08, "beta": 90.35, "gamma": 100.48}, "sites": [["Ru", "1a", 0, 0, 0], ["Ru", "2i", 0.0583, 0.6206, 0.3286], ["P", "2i", 0.178, 0.1622, 0.7852], ["P", "2i", 0.2048, 0.7039, 0.8751], ["P", "2i", 0.2729, 0.4271, 0.4511], ["P", "2i", 0.3405, 0.9144, 0.563], ["P", "2i", 0.3914, 0.1679, 0.2315], ["P", "2i", 0.4021, 0.6317, 0.099]]}}, "values": {"volume_Å3_per_atom": 15.48, "density_g_per_cm3": 4.83, "formation_energy_eV_per_atom": -0.488, "band_gap_eV": 1.05, "least_direct_gap_eV": 1.25, "magnetic_order": "none"}, "measured": ["Measured at an unlisted temperature: a = 4.713 Å, b = 7.145 Å, c = 7.519 Å, α = 111.08°, β = 90.35° and γ = 100.48° (Braun and Jeitschko, Zeitschrift für anorganische und allgemeine Chemie 445, 157, 1978; COD 1534314). The relaxed volume is 0.2% larger. In the measured cell, the relaxed fractional coordinates put every atom within 0.05 Å of its measured place."], "notes_on_the_results": {"notes": ["Relaxed RuP₄: space group P-1, 15 atoms in the primitive cell, 15.48 Å³ per atom, 4.83 g/cm³", "Neighbours: Ru1 and Ru2 have 6 P at 2.32 to 2.40 Å [RuP₆ octahedron, angles 78 to 100°]. P1, P2 and P3 have 2 P at 2.17 to 2.25 Å and 2 Ru at 2.32 to 2.40 Å. P4, P5 and P6 have 3 P at 2.17 to 2.30 Å and 1 Ru at 2.33 to 2.37 Å. The shortest Ru–Ru distance is 3.65 Å.", "Formation energy: −0.488 eV per atom, from hcp Ru (space group P6_3/mmc) and black P (space group Cmce; measured enthalpies usually start from red P or else from white P, which lies higher).", "Magnetism: no moments survive from a start with parallel spins.", "Band gap (vdW-DF-cx): 1.05 eV, indirect, from a point near k = (−0.25, 0.38, 0.27) to a point near k = (−0.19, 0.06, 0.38). At their nearest, the two edges' k-points lie 0.28 Å⁻¹ apart. The least direct gap is 1.25 eV, at a point near k = (−0.22, 0.3, 0.23). Here k is in the reciprocal axes of the conventional cell."]}, "run_times": {"this_calculation": ["VASP, vdW-DF-cx single point, 2 runs (15 atoms): 50 s (24 k-points, spin-polarised, light settings) and 83 s (96 k-points) on 32 vCPUs (AMD EPYC).", "The learned potential PET-OMat, finite-difference Hessian to precondition DFT's relaxation, 2 runs (15 atoms): 16 to 19 s each on 4 vCPUs (AMD EPYC).", "VASP, vdW-DF-cx relaxation, 2 runs (15 atoms): 1.8 min (24 k-points, 5 steps) and 3.2 min (96 k-points, 3 steps) on 32 vCPUs (AMD EPYC).", "VASP, vdW-DF-cx single point with band energies (15 atoms, 45 k-points, bands at 315 k-points): 3.9 min on 32 vCPUs (AMD EPYC).", "Together these used 6.0 vCPU-hours."]}}